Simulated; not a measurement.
{"material": "amorphous As₃₀Ge₂₆Te₄₄", "nominal_atomic_percent": {"As": 30.0, "Ge": 26.0, "Te": 44.0}, "how_its_cells_were_made": "A learned potential (a NEP) cooled 6 melts of about 100 atoms (starting temperature 1200 K) at 0.7 K/ps, under 0.3 GPa, and another, PET-MAD, annealed them. VASP, in r²SCAN+rVV10 without spin, then relaxed each glass's atoms and volume at 0 K. The melts were cooled under a load, which was chosen to bring six trial glasses near their measured densities. So fast a quench leaves more disorder than a real glass has, and the composition may really crystallise or unmix.", "cell": "Number 2 of 6. One cell's values scatter about the glass's.", "atoms_in_the_cell": {"As": 30, "Ge": 26, "Te": 44}, "structure": {"method": "A learned potential's quench, last relaxed in r²SCAN+rVV10 by our DFT code.", "cubic_cell_side_angstrom": 14.645, "positions_angstrom": {"As": [[6.25, 11.51, 14.57], [5.0, 13.5, 0.7], [4.18, 2.36, 7.23], [5.77, 3.82, 11.8], [13.99, 13.84, 8.56], [12.86, 7.26, 2.49], [13.39, 0.44, 6.46], [3.86, 5.09, 12.73], [10.31, 3.35, 5.99], [6.21, 1.33, 6.16], [7.12, 4.11, 13.96], [4.74, 13.18, 9.32], [8.42, 4.92, 5.53], [2.44, 3.16, 13.3], [5.48, 7.97, 0.32], [11.86, 10.74, 0.54], [1.21, 14.04, 3.79], [8.7, 11.81, 9.12], [2.68, 13.03, 14.53], [3.42, 7.48, 10.67], [2.35, 8.75, 7.07], [13.3, 5.57, 4.22], [7.04, 8.31, 2.26], [0.75, 12.45, 7.11], [3.32, 0.09, 7.5], [12.34, 1.74, 3.26], [9.24, 8.92, 1.33], [7.67, 5.97, 12.49], [3.34, 9.48, 9.22], [13.98, 13.0, 5.14]], "Ge": [[11.22, 4.24, 12.83], [5.24, 5.5, 0.1], [13.32, 8.3, 7.5], [4.64, 4.5, 4.25], [12.72, 1.96, 0.86], [0.4, 4.63, 13.38], [0.9, 9.82, 0.75], [12.18, 6.71, 6.04], [9.41, 13.8, 10.46], [3.91, 4.6, 1.92], [6.4, 10.43, 6.1], [5.85, 6.57, 7.6], [4.03, 1.65, 11.52], [10.22, 0.63, 2.51], [14.46, 7.84, 11.2], [9.17, 7.41, 13.97], [10.43, 7.42, 2.87], [1.31, 6.09, 10.36], [10.98, 14.47, 6.89], [7.34, 14.03, 11.97], [3.17, 13.63, 5.32], [10.21, 11.36, 13.42], [11.67, 10.27, 5.22], [0.35, 10.08, 7.68], [11.46, 3.93, 3.87], [1.44, 0.42, 9.13]], "Te": [[9.48, 4.84, 11.01], [11.23, 8.86, 8.86], [8.8, 9.44, 12.32], [10.19, 1.22, 9.02], [14.03, 4.16, 1.07], [11.95, 12.99, 2.08], [4.08, 5.47, 9.1], [9.94, 11.29, 3.48], [0.65, 10.25, 10.33], [3.72, 11.05, 5.66], [5.17, 6.91, 5.11], [9.64, 5.01, 2.29], [5.79, 0.8, 13.7], [2.17, 12.02, 2.34], [8.47, 13.03, 14.51], [11.47, 12.92, 11.76], [11.68, 6.53, 14.09], [11.67, 4.8, 7.7], [2.67, 3.17, 5.26], [7.56, 4.64, 7.96], [0.8, 6.56, 7.75], [7.06, 12.77, 7.32], [13.87, 9.33, 3.68], [10.36, 2.26, 14.3], [9.29, 0.07, 4.9], [11.01, 11.97, 7.71], [13.91, 14.45, 0.18], [11.88, 7.91, 11.51], [3.67, 8.41, 2.25], [6.02, 0.84, 9.77], [6.14, 11.82, 11.29], [5.3, 14.58, 4.11], [2.93, 10.62, 13.6], [1.62, 2.87, 9.78], [13.92, 11.14, 13.71], [9.95, 8.03, 5.41], [6.14, 10.77, 2.5], [6.14, 9.02, 8.51], [0.88, 7.35, 13.57], [13.43, 3.61, 11.58], [1.92, 6.22, 2.21], [2.6, 13.63, 11.01], [2.97, 2.34, 1.13], [6.91, 3.07, 4.26]]}}, "density": {"method": "The volume that VASP's r²SCAN+rVV10 gave after the learned potential's quench.", "known_error": "It was about 4% under the measured density in 32 chalcogenide glasses and films.", "g_per_cm3": 5.16}, "thermal_conductivity": {"method": "Calculated by the harmonic theory of Allen and Feldman, in r²SCAN+rVV10 without spin, by our plane-wave PAW DFT code. That relaxed the cell's atoms again at its volume, to 0.003 eV/Å, and found its force constants by perturbation theory, at 300 eV and Γ. They were interpolated to 4×4×4 wavevectors. The long-ranged forces of the Born charges are left out in this cell, where the filled and empty levels at that k-point, which may be a defect's, lie within 0.5 eV, and the levels there are smeared by 0.05 eV. A mode's diffusivity sums its couplings to the others by the heat flux, and we gave that sum's delta function a Gaussian's standard deviation of 0.35 meV, which is four spacings of the lower half of the modes. The modes have Bose–Einstein statistics, and the structure is frozen at every temperature. Anharmonicity, the long free paths of sound waves, any electrons' heat and a film's interfaces are left out.", "known_error": "It usually reads low, and it failed its check on changes. For about 35 chalcogenide glasses and films at room temperature, it gave a median of about 0.75 of the measured value, and 0.6 to 1.15 for eight in ten. Most bulk selenides read about 0.7, as did Ge₂Sb₂Te₅, the best-measured film, while one laboratory's films and two Te-rich glasses mostly read high. It followed the changes among bulk Ge–Ga–Se glasses, but among like tellurides it did worse than assuming none. Other temperatures are unchecked, and many such glasses soften or crystallise below 600 K.", "at_300_k_w_per_m_k": 0.144, "along_x_y_and_z_at_300_k_w_per_m_k": [0.15, 0.139, 0.141], "by_temperature_w_per_m_k": {"100 K": 0.133, "150 K": 0.139, "200 K": 0.142, "250 K": 0.143, "300 K": 0.144, "400 K": 0.144, "500 K": 0.145, "600 K": 0.145}}, "run_times": ["r²SCAN+rVV10 relaxation, perturbation theory and Allen–Feldman sums in our DFT code (100 atoms): 1,029 s on 16 vCPUs (AMD EPYC)."]}